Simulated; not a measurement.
{"fragment": "CH3NCH2O", "formula": "C2H5NO", "face": "Cu(111)", "about": "Part of a network of reactions for the thermal atomic layer deposition of Cu on itself. The slab was cut from the crystal at rev-vdW-DF2's lattice (a = 3.608 Å), and is 6.2 Å thick, with its lowest 50% of atoms held. In rev-vdW-DF2's tests of this slab with Cl, CO and an adatom, a finer k-mesh than the energies' moved an energy of adsorption by up to 0.02 eV (1.4%), a wider cell (where the site was the same) by 0.03 eV (2.2%), and more held layers by 0.04 eV (3.0%), where the percentages are of those energies' mean size.", "method": "Plane-wave PAW DFT. rev-vdW-DF2 made the structures and vibrations, from starts that learned potentials proposed, and r²SCAN+rVV10, optB88-vdW and RPBE are single points on those structures. optB88-vdW is close kin to rev-vdW-DF2, so their agreement shows little, and RPBE has no dispersion, so it binds large fragments too weakly. A star marks what is adsorbed. Each fragment is alone in its cell on a clean face, where a film that grows is crowded and rough. Energies are electronic, with no zero-point energy unless they say so. The slab is Cu64, with its lowest 32 atoms held, in a cell of 0.90 nm² by 22.5 Å, with a dipole correction. Its k-mesh is 2×2 shifted for structures and 4×4 shifted for energies, which are extrapolated from a Gaussian smearing of 0.2 eV. Each energy had a search for lower electronic states. rev-vdW-DF2's also tested for a magnet, and the other methods have spin only where it found one. Free molecules and solids were relaxed in rev-vdW-DF2 too, in cells and meshes of their own, and each method has one cutoff for them and the slab. Atoms count as bonded within 1.22 times the sum of their covalent radii plus 0.1 Å, and hollows of different stacking aren't told apart. Wavenumbers are with the slab held still, so by the reduced mass the stretch of a bond to one of its atoms is too low, by up to about half where that atom is much the lighter.", "search": "The learned potential PET-MAD relaxed 112 starts, which were made by docking it at random sites. It then tried 64 changes to the lowest. Another learned potential relaxed 144 more starts. DFT relaxed 2 of the proposed structures.", "known_errors": ["Against 9 binding energies of H, O and small molecules on Ru, Rh and Ir, derived from measurements, the mean absolute error was 0.33 eV (29% of the mean size) in rev-vdW-DF2, 0.49 (43%) in r²SCAN+rVV10, 0.33 (29%) in optB88-vdW and 0.29 (25%) in RPBE. In rev-vdW-DF2, all of them were too strong. RPBE's error is mostly that of NH₃ and two alkanes, which it binds too weakly or not at all. In rev-vdW-DF2, 7 differences between them of over 0.2 eV (0.61 on average) were 25% off, and 100% had the right sign. So rev-vdW-DF2 missed our pass mark (0.2 eV and 25%, with differences under 50% off and 85% right in sign). Trends between faces are barely tested. No measured case had a halogen, a precursor or a large ligand, or was on Mo or a compound.", "A random 75 early fragments were searched again, about three times as hard and from another seed. In rev-vdW-DF2 that found a state over 0.1 eV lower (3% of a mean formation energy) in 6 of them, by at most 0.8 eV. The larger ones among them had had about 50 to 65 starts on PET-MAD, where later ones have 112."], "first_starts_that_became_something_else_on_PET-MAD": {"CH3NCHO* + H*": 16, "CH3NCH2* + O*": 3, "CH3NHCHO*": 2, "CH3NCO* + 2 H*": 2, "others": 1}, "formation_energy_eV": {"reaction": "2 CH4(g) + NH3(g) + H2O(g) → CH3NCH2O* + 4 H2(g)", "rev-vdW-DF2": 2.76, "r²SCAN+rVV10": 2.72, "optB88-vdW": 2.63, "RPBE": 4.34, "range": "1.71 eV, 55% of their mean size (0.13 eV without RPBE)", "signs": "agree"}, "in_rev-vdW-DF2": {"bonded": "N to 2 Cu; O to 2 Cu", "bonds_to_the_slab_Å": {"N5–Cu(s)": [1.99, 2.06], "O9–Cu(s)": [1.96, 2.03]}, "own_bonds_Å": {"C1–H2": 1.11, "C1–H3": 1.1, "C1–H4": 1.11, "C1–N5": 1.47, "N5–C6": 1.47, "C6–H7": 1.11, "C6–H8": 1.11, "C6–O9": 1.4}, "bader_charge_e": -0.92, "bader_charges_e": {"C1": 0.31, "H2": 0.0, "H3": -0.0, "H4": 0.0, "N5": -1.0, "C6": 0.83, "H7": 0.01, "H8": 0.01, "O9": -1.08}, "work_function_eV": {"clean": 5.02, "with_it": 4.53}, "d_band_centre_of_the_bonded_atoms_when_clean_eV": -2.44, "largest_move_of_a_slab_atom_Å": 0.21, "wavenumbers_cm-1": "104 117 166 215 228 276 327 343 420 540 905 1013 1025 1055 1086 1139 1198 1326 1389 1402 1432 1442 2830 2858 2869 2929 2933", "poses_and_their_eV_above_it_on_the_structures_mesh": [["N to 2 Cu; O to 2 Cu", 0.0], ["N to 2 Cu; O to 2 Cu", 0.03]], "structure_Å": "C1 0.00 0.00 2.68; H2 0.77 0.28 3.42; H3 0.35 -0.92 2.19; H4 -0.94 -0.23 3.22; N5 -0.20 1.07 1.69; C6 -0.66 2.28 2.39; H7 0.17 2.69 3.01; H8 -1.49 1.99 3.07; O9 -1.10 3.28 1.52; Cu(s) 1.22 1.09 0.19; Cu(s) -1.32 0.88 0.06; Cu(s) 0.07 3.38 -0.05; Cu(s) -2.56 3.20 0.11"}, "run_times": ["a search for a fragment's poses with the learned potential PET-MAD (73 atoms): 613 s on 16 vCPUs (AMD EPYC).", "relaxations with a learned potential, and not DFT (73 atoms): 18 s on one shared H100.", "rev-vdW-DF2 relaxation of a slab, 3 runs (64 to 73 atoms): 33 to 150 s each on 16 vCPUs (AMD EPYC, Intel Xeon).", "rev-vdW-DF2 single point on a slab, with a search for lower electronic states, 3 runs (64 to 73 atoms): 61 to 474 s each on 16 vCPUs (AMD EPYC, Intel Xeon).", "r²SCAN+rVV10 single point on a slab, with a search for lower electronic states, 2 runs (64 to 73 atoms): 123 to 156 s each on 16 vCPUs (AMD EPYC).", "optB88-vdW single point on a slab, with a search for lower electronic states, 2 runs (64 to 73 atoms): 51 to 124 s each on 16 vCPUs (AMD EPYC).", "RPBE single point on a slab, with a search for lower electronic states, 2 runs (64 to 73 atoms): 42 to 61 s each on 16 vCPUs (AMD EPYC).", "rev-vdW-DF2 force constants of an adsorbate by finite differences in the DFT code, 2 runs (73 atoms): 358 to 415 s each on 16 vCPUs (AMD EPYC, Intel Xeon)."]}